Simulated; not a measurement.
{"formula": "Li2HfO3", "space_group": "C2/c", "property": "refractive index and optical absorption", "method": {"name": "r²SCAN by independent particles, moved to HSE06's gap, without excitons, local fields, phonons or spin–orbit coupling", "program": "dft", "known_error": "In our tests on 54 crystals with direct gaps over 1.2 eV, it missed the refractive index measured below the gap by 3% on average, while Abbe numbers were about a quarter too high, and absorption near the edge was often only half the measured."}, "notes": ["The onsets share the error of HSE06's gap. In our tests on 19 crystals other than halides to which it gave over 6 eV, HSE06 missed the measured gap, mostly an edge of absorption, by 0.65 eV on average, and was usually too narrow.", "Coordinates of k are in the reciprocal axes of the conventional cell.", "The remaining notes are on the crystal's structure and ground state.", "The gap in r²SCAN is typically 20 to 30% too narrow, by our tests."], "values": {"refractive_index_at_long_wavelengths": 1.89, "electronic_permittivity": 3.57, "refractive_index_at_589_nm": 1.92, "refractive_index_at_589_nm_by_polarisation": {"nearly perpendicular to the bc plane": 1.89, "along b": 1.91, "at 5° from c": 1.95}, "birefringence_at_long_wavelengths": 0.055, "birefringence_at_589_nm": 0.058, "abbe_number": 49, "onset_of_direct_absorption_at_1_per_μm_eV": 6.58, "onset_above_band_gap_eV": 0.56, "onset_of_direct_absorption_at_10_per_μm_eV": 6.95, "direct_absorption_at_589_nm_per_μm": 0, "efficiency_of_an_ideal_solar_cell_0.5_μm_thick_by_direct_absorption_percent": 0.0}, "structure": {"cell": {"a": 5.363, "b": 8.967, "c": 5.359, "beta": 112.29}, "sites": [["Li", "4e", 0, 0.2407, 0.25], ["Li", "4e", 0, 0.9249, 0.25], ["Hf", "4e", 0, 0.5913, 0.25], ["O", "4c", 0.25, 0.25, 0], ["O", "8f", 0.2298, 0.4243, 0.5135]], "relaxed_in": "r²SCAN", "starting_structure": "a calculated one from the Materials Cloud three-dimensional crystals database, as copied in the data set Massive Atomic Diversity"}, "ground_state": {"method": "r²SCAN", "program": "dft", "energy_above_hull_meV_per_atom": 0, "magnetic_order": "none"}, "notes_on_the_results": {"notes": ["Every transition is moved up by 1.07 eV, which makes the least direct gap 6.10 eV, as in HSE06. The band gap in HSE06 is 6.02 eV, and without phonons nothing is absorbed between the two.", "The transition across r²SCAN's least direct gap, at the zone-boundary point k = (0, 1, 0), is weak: its Kane energy 2|p|²/m is 0.06 eV, as a mean over polarisations. The first transition at that point whose mean Kane energy is 1 eV or more lies 0.77 eV higher.", "Direct absorption that is under 1 per μm, but can still matter in a thick piece, begins at the least direct gap of 6.10 eV.", "The polarisations' onsets lie close together: their spread, from where one reaches 1 per μm to where all do, is 0.06 eV.", "Up to 13 eV, the mean ε₂, smoothed, has peaks of 4.7 at 7.5 eV, 4.6 at 8.4 eV and 5.4 at 11.3 eV."]}, "run_times": {"this_property": ["HSE06 single point with band energies (12 atoms, 60 k-points, bands at 4 k-points): 9 s on 16 vCPUs (AMD EPYC).", "r²SCAN single point with independent-particle optics, 2 runs (12 atoms, 160 k-points): 14 s (1 k-point for the optics, 31 empty bands) and 3.0 min (40 empty bands) on 4 vCPUs (AMD EPYC).", "Together these used 15 vCPU-minutes."]}}